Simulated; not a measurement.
{"subject": "Diffusion of one Si adatom on bare TiC(100)", "series": ["Adatoms on bare TiC(100), in which the adatom changes", "Si adatoms on bare faces of compounds and semiconductors, in which the substrate changes"], "substrate": "The cell has Ti₃₆C₃₆ and one adatom, in 9.17 × 9.17 Å at 90°, and is 22.0 Å high. The slab was cut from the bulk crystal, with 4 atomic layers. The lowest 2 are held at the bulk's places. Its lattice constants are r²SCAN+rVV10's. The clean slab was relaxed in each semilocal method, also from one random shake, which found nothing lower by over 0.02 eV.", "method": {"r²SCAN+rVV10": "Plane-wave PAW in the DFT code, with a cutoff of 450 eV (the middle of a smooth one), 4 × 4 k-points shifted off Γ, Gaussian smearing of 0.15 eV extrapolated to zero, and a dipole correction. Sites and saddles were run without spin, unless a test of each found a lower magnetic state. Each site and saddle is converged to 0.03 eV/Å on DFT's own forces, and each saddle's DFT curvature along its path is negative or nearly zero, unless a doubt says otherwise. Forces had an SCF tolerance of 1e-6 eV an atom, which is looser than the default. Each energy had the default, and the program's search for lower electronic states.", "rev-vdW-DF2": "Converged in the same way in the same cell, with a cutoff of 420 eV. Its points began at r²SCAN+rVV10's, and it had no search of its own for other sites or paths.", "RPBE": "Converged in the same way in the same cell, with a cutoff of 420 eV. Its points began at r²SCAN+rVV10's, and it had no search of its own for other sites or paths.", "search": "The learned potential PET-MAD-S v1.6.0 and then PET-OMAD-S v1.0.0, corrected to this case's 11 r²SCAN+rVV10 points, proposed the structures. From 6 unlike places it found 2 sites and traced 2 paths between sites. Exchange with the surface's atoms isn't covered. Every energy here is DFT's, but which sites a saddle joins, and the stability of each point in other directions, rest on that corrected potential.", "left_out": "The energies have no zero-point or thermal part, and no spin–orbit coupling. The cell is neutral, and the surface has no defects but those named."}, "known_errors": ["Against 87 measured barriers on flat faces, mostly of metals, r²SCAN+rVV10's median error is 26% (0.08 eV), more often too high than too low, which misses our mark of 20%. Between cases that share an adatom or a substrate and differ by over 0.1 eV, it has the right order in 169 of 186 pairs, with a mean error of 47% of the mean difference. The measurements have errors too, and those of different laboratories sometimes differ severalfold. Only 9 of them aren't on metals (Ge(001), Si(001), TiO2(110), graphene), and there the median error is 31% (0.09 eV), or 26% in PBEsol.", "Against 26 measured adsorption energies of metal atoms, nearly all on metals, r²SCAN+rVV10's median error is 26% (0.53 eV; always guessing the measured median gives 15%), and it binds too strongly in 21. That misses our mark of 10%.", "A harder search from other starts, begun on another potential, was made for 19 random cases of this sort (4 slower ones, on the less symmetric faces above all, had not ended, and may do worse). It changed 1 of 18 barriers by over 0.03 eV (+0.12 eV), and 3 more had a value in only one of the searches. Rearranged structures are only met by chance, and it met one over 0.1 eV below the usual search's lowest in 4 of those cases. In one its lowest site was 0.1 eV (3%) lower.", "Thicker or wider slabs of this sort weren't tried with an adatom."], "meanings": "An adsorption energy is from the clean slab and the free atom, and is negative where the atom binds. A barrier for hopping is the highest saddle on the lowest route that was found from the adatom's lowest site to a copy of it, less that site's energy. A structure counts as rearranged, and not as a site, if an atom of the slab has left its place, or if the adatom lies over 2 Å below where it would touch the slab from above (by covalent radii).", "energies_eV": {"barrier for hopping, in the easiest direction": {"r²SCAN+rVV10": 0.252, "rev-vdW-DF2": 0.245, "RPBE": 0.184}, "adsorption energy": {"r²SCAN+rVV10": -4.045, "rev-vdW-DF2": -4.048, "RPBE": -3.439}}, "agreement_between_methods": ["The barrier for hopping spans 0.068 eV among these 3 methods, or 30% of their mean size.", "The adsorption energy spans 0.609 eV among these 3 methods, or 16% of their mean size.", "They agree on the sign of each energy that more than one of them gives."], "rates_per_second": {"about": "At 25, 100, 250 and 400 °C, for crossing one copy of that saddle from the site that its barrier counts from, by transition-state theory with no tunnelling or recrossing. Every method takes r²SCAN+rVV10's prefactors, which treat the adatom alone, on a held slab, as a quantum harmonic oscillator. The prefactors haven't been checked against measurements, and an error of 0.1 eV in a barrier changes a rate 49-fold at 25 °C and 5.6-fold at 400 °C.", "hopping, in the easiest direction": {"prefactor": "2.4e12, 2.4e12, 2.3e12, 2.3e12 (from vibrations of 3.5, 3.5 and 14.1 THz at the site, and 6.6 and 11.6 THz across the saddle)", "r²SCAN+rVV10": "1.3e8, 9.3e8, 8.7e9, 3.0e10", "rev-vdW-DF2": "1.7e8, 1.2e9, 1.0e10, 3.4e10", "RPBE": "1.9e9, 7.7e9, 3.9e10, 9.7e10", "fastest_over_slowest": "14, 8.3, 4.5, 3.2"}}, "routes_in_r²SCAN+rVV10": {"barrier for hopping, in the easiest direction": "Routes of this height span the whole plane. On the corrected potential one of them has 2 moves, of 1.5 and 1.5 Å, and advances by (-3.1, 0.0) Å."}, "sites_and_saddles_in_r²SCAN+rVV10": {"lowest site": {"nearest_neighbours_A": "1 C at 1.78, 4 Ti at 2.91", "height_over_the_clean_slab's_outermost_atom_A": 1.79, "most_displaced_atom_of_the_slab": "Ti, by 0.06 Å", "adatom's_Bader_charge_e": 0.8, "adatom's_Hirshfeld_moment_muB": 0.0, "change_in_the_work_function_eV": 0.06, "atoms_around_the_adatom_A": "Si 0.00 0.00 0.00; C 0.00 0.00 -1.78; Ti -1.57 -1.57 -1.88; Ti -1.57 1.57 -1.88; Ti 1.57 -1.57 -1.88; Ti 1.57 1.57 -1.88; C -3.08 0.00 -1.80; C 0.00 -3.08 -1.80; C 0.00 3.08 -1.80; C 3.08 0.00 -1.80; Ti 0.00 0.00 -3.98"}, "saddle of the hop": {"energy_over_the_lowest_site_eV": 0.252, "nearest_neighbours_A": "1 C at 1.89, 2 Ti at 2.54", "height_over_the_clean_slab's_outermost_atom_A": 1.74, "most_displaced_atom_of_the_slab": "C, by 0.14 Å", "adatom's_Bader_charge_e": 0.63, "adatom's_Hirshfeld_moment_muB": 0.18, "cell's_moment_muB": 0.47, "change_in_the_work_function_eV": 0.19, "adatom's_rough_share_of_the_motion_along_the_path": 0.86, "atoms_around_the_adatom_A": "Si 0.00 0.00 0.00; C -0.99 0.00 -1.61; Ti 0.55 -1.63 -1.87; Ti 0.55 1.63 -1.87; C 2.02 0.00 -1.61; Ti -2.54 -1.55 -1.82; Ti -2.54 1.55 -1.82; C -1.01 -3.09 -1.77; C -1.01 3.09 -1.77; Ti -1.00 0.00 -3.93; C 2.06 -3.07 -1.76; C 2.06 3.07 -1.76"}, "other site 1": {"energy_over_the_lowest_site_eV": 0.173, "nearest_neighbours_A": "2 C at 2.06, 2 Ti at 2.47", "height_over_the_clean_slab's_outermost_atom_A": 1.69, "most_displaced_atom_of_the_slab": "C, by 0.23 Å", "adatom's_Bader_charge_e": 0.71, "adatom's_Hirshfeld_moment_muB": 0.0, "change_in_the_work_function_eV": 0.32, "atoms_around_the_adatom_A": "Si 0.00 0.00 0.00; C 1.45 0.00 -1.47; C -1.45 0.00 -1.47; Ti 0.00 -1.65 -1.83; Ti 0.00 1.66 -1.83; Ti 3.05 -1.54 -1.76; Ti 3.05 1.54 -1.76; Ti -3.05 -1.54 -1.76; C 1.53 -3.08 -1.72; Ti -3.06 1.54 -1.76; C 1.53 3.08 -1.72; C -1.53 -3.08 -1.72; C -1.53 3.08 -1.72; Ti 1.52 0.00 -3.89; Ti -1.52 0.00 -3.89; C 0.00 1.53 -3.89; C 0.00 -1.53 -3.89"}}, "clean_surface": {"work_function_eV": {"r²SCAN+rVV10": 4.51, "rev-vdW-DF2": 4.66, "RPBE": 4.27}, "top_layer's_d_band_centre_from_the_Fermi_level_eV": {"r²SCAN+rVV10": {"Ti": 1.91}}}, "free_atom": {"moment_muB": {"r²SCAN+rVV10": 2.0, "rev-vdW-DF2": 2.0, "RPBE": 2.0}}, "run_times": ["r²SCAN+rVV10 relaxation of a clean slab (72 atoms): 227 s on 16 vCPUs (AMD EPYC).", "search for sites and paths on the learned potential PET-MAD-S v1.6.0 (73 atoms): 115 s on 8 vCPUs (AMD EPYC).", "r²SCAN+rVV10 single points that steer the search in the DFT code (73 atoms): 18 s on one H100.", "search for sites and paths on the learned potential PET-OMAD-S v1.0.0, corrected to the DFT points so far, 2 runs (73 atoms): 86 to 112 s each on 8 vCPUs (AMD EPYC, Intel Xeon).", "r²SCAN+rVV10 points that settle a minimum, and its search for lower states, in the DFT code, 2 runs (73 atoms): 35 to 42 s each on one H100.", "r²SCAN+rVV10 points that settle a saddle, and its search for lower states, in the DFT code (73 atoms): 50 s on one H100.", "r²SCAN+rVV10 single point of a clean slab, with the search for lower states, in the DFT code (72 atoms): 916 s on 16 vCPUs (Intel Xeon).", "r²SCAN+rVV10 states of a free atom in the DFT code (1 atoms): 172 s on 8 vCPUs (AMD EPYC).", "r²SCAN+rVV10 single points for the adatom's vibrations in the DFT code, 2 runs (73 atoms): 21 to 35 s each on one H100.", "rev-vdW-DF2 relaxation of a clean slab, 2 runs (72 atoms): 14 to 147 s each on 16 vCPUs (AMD EPYC).", "rev-vdW-DF2 single point of a clean slab, with the search for lower states, in the DFT code (72 atoms): 226 s on 16 vCPUs (Intel Xeon).", "rev-vdW-DF2 states of a free atom in the DFT code (1 atoms): 184 s on 8 vCPUs (AMD EPYC).", "rev-vdW-DF2 points that settle a minimum, and its search for lower states, in the DFT code, 2 runs (73 atoms): 24 to 28 s each on one H100.", "rev-vdW-DF2 points that settle a saddle, and its search for lower states, in the DFT code (73 atoms): 40 s on one H100.", "RPBE relaxation of a clean slab, 2 runs (72 atoms): 15 to 129 s each on 16 vCPUs (AMD EPYC).", "RPBE single point of a clean slab, with the search for lower states, in the DFT code (72 atoms): 181 s on 16 vCPUs (Intel Xeon).", "RPBE states of a free atom in the DFT code (1 atoms): 31 s on 8 vCPUs (AMD EPYC).", "RPBE points that settle a minimum, and its search for lower states, in the DFT code, 2 runs (73 atoms): 31 to 33 s each on one H100.", "RPBE points that settle a saddle, and its search for lower states, in the DFT code (73 atoms): 32 s on one H100."]}